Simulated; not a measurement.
{"formula": "Ag4Zn2Ga", "space_group": "Cmmm", "property": "relaxed structure and formation energy", "method": {"name": "r²SCAN", "program": "dft", "known_error": "On alloys and other crystals with few anions or none in our tests, it missed measured formation enthalpies by 0.05 eV per atom and volumes by 1.5% on average. Its competing phases and elements may have used any of our builds. Put on one zero, their energies agreed within 0.13 meV per atom in nine of ten, but about one magnetic run in fifty ended in another state."}, "notes": ["A learned potential took the relaxation's first steps, and DFT finished it. No distortion of lower symmetry was looked for, except any that an order of spins or orbitals brings, so the crystal may be unstable against one.", "The hull is built from a list of measured and predicted phases of these elements, in the same method. Most of those were relaxed by a learned potential and then loosely by DFT, which in a few left the potential's cell as it was.", "In our tests the cohesive energies of 22 transition metals missed by 0.4 eV per atom on average, and a compound carries its elements' errors in proportion.", "The states at the Fermi level are averaged over about 0.1 eV.", "A label such as Ag1 counts that element's sites, in the structure's order.", "The formation energy is relative to fcc Ag, hcp Zn and α-Ga.", "Our list of phases has no other structure of this formula, so none was compared."], "structure": {"cell": {"a": 7.102, "b": 8.072, "c": 4.161}, "sites": [["Ag", "4e", 0.25, 0.25, 0], ["Ag", "4h", 0.2995, 0, 0.5], ["Zn", "4j", 0, 0.2181, 0.5], ["Ga", "2a", 0, 0, 0]], "relaxed_in": "r²SCAN", "before_relaxation": {"source": "a calculated one from the Alexandria database", "space_group": "Cmmm", "cell": {"a": 7.179, "b": 8.013, "c": 4.323}, "sites": [["Ag", "4e", 0.25, 0.25, 0], ["Ag", "4h", 0.2983, 0, 0.5], ["Zn", "4j", 0, 0.217, 0.5], ["Ga", "2a", 0, 0, 0]]}}, "values": {"formation_energy_eV_per_atom": 0.03, "energy_above_hull_meV_per_atom": 69, "cohesive_energy_eV_per_atom": 2.44, "band_gap_eV": 0.0, "states_at_fermi_level_per_eV_per_atom": 0.3, "unenhanced_sommerfeld_coefficient_mJ_per_K2_per_mol_of_atoms": 0.71, "density_g_per_cm3": 8.8, "volume_Å3_per_atom": 17.04, "magnetic_order": "none", "dimensions_of_bonding": 3, "is_polar": false, "nearest_neighbours_Å": {"Ag–Zn": 2.68, "Ag–Ga": 2.69}, "neighbours": {"Ag1": "2 Ga at 2.69 Å, 4 Zn at 2.75 Å and 4 Ag at 2.92 Å", "Ag2": "4 Zn (2 at 2.68 and 2 at 2.76 Å), 5 Ag (1 at 2.85 and 4 at 2.92 Å) and 2 Ga at 2.98 Å", "Zn": "8 Ag (2 at 2.68, 4 at 2.75 and 2 at 2.76 Å) and 2 Ga at 2.73 Å", "Ga": "8 Ag (4 at 2.69 and 4 at 2.98 Å) and 4 Zn at 2.73 Å [cuboctahedron]"}, "shortest_distances_of_other_pairs_Å": {"Zn–Zn": 3.52}, "lowest_mixture_of_other_formulas": [{"formula": "Ag4ZnGa", "space_group": "Pnma", "share_of_atoms": 0.623, "formation_energy_eV_per_atom": -0.036, "structure_is_from": "Alexandria"}, {"formula": "Ag6Zn7", "space_group": "R-3m", "share_of_atoms": 0.338, "formation_energy_eV_per_atom": -0.052, "structure_is_from": "Alexandria"}, {"formula": "Ga", "share_of_atoms": 0.039}], "energy_above_that_mixture_meV_per_atom": 69}, "notes_on_the_results": {"notes": ["No lower state came from starting with parallel spins."]}, "run_times": {"relaxation_and_ground_state": ["The learned potential PET-MAD, first guess at the structure, which DFT may not use (7 atoms): 11 s on 4 vCPUs (AMD EPYC).", "r²SCAN single point, 5 runs (7 atoms): from 6 s (288 k-points, light settings) to 14 s (720 k-points) on 4 vCPUs (AMD EPYC), summing to 51 s.", "r²SCAN relaxation, 2 runs (7 atoms): 9 s (336 k-points, 6 steps) and 13 s (720 k-points, 5 steps) on 16 vCPUs (AMD EPYC).", "r²SCAN single point with band energies (7 atoms, 360 k-points, bands at 283 k-points): 8 s on 16 vCPUs (AMD EPYC).", "Together these used 12 vCPU-minutes."]}}